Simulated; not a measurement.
{"formula": "TaSeS", "space_group": "R3m", "property": "relaxed structure and formation energy", "method": {"name": "r²SCAN+rVV10", "program": "dft", "known_error": "On layered crystals in our tests, it missed measured formation enthalpies by 0.08 eV per atom and volumes by 1.9% on average. Its competing phases and elements may have used any of our builds. Put on one zero, their energies agreed within 0.13 meV per atom in nine of ten, but about one magnetic run in fifty ended in another state."}, "notes": ["A learned potential took the relaxation's first steps, and DFT finished it. No distortion of lower symmetry was looked for, except any that an order of spins or orbitals brings, so the crystal may be unstable against one.", "The values with spin–orbit coupling rest on a further run, with no atom moved and the spins started along c. All the others leave it out.", "The hull is built from a list of measured and predicted phases of these elements, in the same method. Most of those were relaxed by a learned potential and then loosely by DFT, which in a few left the potential's cell as it was.", "In our tests the cohesive energies of 22 transition metals missed by 0.4 eV per atom on average, and a compound carries its elements' errors in proportion.", "The states at the Fermi level are averaged over about 0.1 eV.", "The formation energy is relative to bcc Ta, trigonal Se and orthorhombic S₈.", "The magnetic orders were compared without spin–orbit coupling, which is strong on Ta, and can change which is lowest."], "caution": "Some of these results are doubtful; see the notes after them.", "structure": {"cell": {"a": 3.39, "c": 19.016}, "sites": [["Ta", "3a", 0, 0, 0], ["Se", "3a", 0, 0, 0.2435], ["S", "3a", 0, 0, 0.4126]], "relaxed_in": "r²SCAN+rVV10", "before_relaxation": {"source": "a calculated one from the Open Quantum Materials Database", "space_group": "R3m", "cell": {"a": 3.396, "c": 19.326}, "sites": [["Ta", "3a", 0, 0, 0], ["Se", "3a", 0, 0, 0.2441], ["S", "3a", 0, 0, 0.4116]]}}, "values": {"formation_energy_eV_per_atom": -1.07, "energy_above_hull_meV_per_atom": 7, "cohesive_energy_eV_per_atom": 5.78, "band_gap_eV": 0.0, "states_at_fermi_level_per_eV_per_atom": 0.53, "unenhanced_sommerfeld_coefficient_mJ_per_K2_per_mol_of_atoms": 1.25, "density_g_per_cm3": 7.68, "volume_Å3_per_atom": 21.03, "magnetic_order": "ferromagnetic", "kind_of_order_is_decided_in_this_method": false, "net_moment_μB_per_formula_unit": 0.7, "formation_energy_with_spin_orbit_eV_per_atom": -1.067, "band_gap_with_spin_orbit_eV": 0.0, "states_at_fermi_level_with_spin_orbit_per_eV_per_atom": 0.56, "dimensions_of_bonding": 2, "is_polar": true, "nearest_neighbours_Å": {"Ta–S": 2.47, "Ta–Se": 2.6}, "neighbours": {"Ta": "3 S at 2.47 Å, 3 Se at 2.60 Å and 6 Ta at 3.39 Å [TaS₃Se₃ trigonal prism]", "Se": "3 Ta at 2.60 Å", "S": "3 Ta at 2.47 Å"}, "lowest_mixture_of_other_formulas": [{"formula": "Ta27S50", "space_group": "P1", "share_of_atoms": 0.513, "formation_energy_eV_per_atom": -1.245, "structure_is_from": "the Materials Project"}, {"formula": "TaSe2", "space_group": "P6_3/mmc", "share_of_atoms": 0.38, "formation_energy_eV_per_atom": -0.938, "structure_is_from": "the Materials Project"}, {"formula": "TaSe3", "space_group": "P2_1/m", "share_of_atoms": 0.107, "formation_energy_eV_per_atom": -0.762, "structure_is_from": "the Materials Project"}], "energy_above_that_mixture_meV_per_atom": 7}, "measured": ["Measured on TaSSe (phase not stated): band gap 0 eV (a metal, no gap)."], "notes_on_the_results": {"notes": ["Through its 3 Se and 3 S, Ta shares edges with 6 Ta.", "The strongest bonds, judged by their lengths, form layers, and the shortest contact between those is Se–S at 3.69 Å.", "Another structure of this formula, one from our own calculations in space group Pmma, lies 5 meV per atom below the crystal. That structure has a formation energy of −1.075 eV per atom and 20.8 Å³ per atom, and is listed with 12 atoms in its primitive cell. On its own mesh of k-points, that structure's gap is zero in r²SCAN+rVV10.", "The magnetic order is undecided, since the lowest states are too close to rank with confidence. DFT often gives a metal weak moments that the real one lacks, so this one's may not be real."]}, "run_times": {"relaxation_and_ground_state": ["The learned potential PET-MAD, first guess at the structure, which DFT may not use (3 atoms): 13 s on 4 vCPUs (AMD EPYC).", "r²SCAN+rVV10 single point, 6 runs: from 6 s (3 atoms, 578 k-points, light settings) to 11 s (3 atoms, 784 k-points, spin-polarised, light settings) on 4 vCPUs (AMD EPYC), summing to 55 s.", "r²SCAN+rVV10 single point, 3 runs (spin-polarised, light settings): from 7 s (6 atoms, 392 k-points) to 17 s (12 atoms, 200 k-points) on 16 vCPUs (AMD EPYC), summing to 33 s.", "r²SCAN+rVV10 relaxation, 3 runs (spin-polarised): from 12 s (3 atoms, 722 k-points, 7 steps) to 55 s (6 atoms, 2,000 k-points, 8 steps) on 16 vCPUs (AMD EPYC), summing to 1.8 min.", "r²SCAN+rVV10 single point with band energies, 3 runs (3 atoms, 4,000 k-points, spin-polarised): from 7 s (bands at 11 k-points) to 14 s (bands at 319 k-points) on 16 vCPUs, summing to 31 s.", "r²SCAN+rVV10 single point with density of states (3 atoms, 2,646 k-points, spin-polarised): 11 s on 16 vCPUs (AMD EPYC).", "r²SCAN+rVV10+SOC single point with density of states (3 atoms, 2,646 k-points): 28 s on 16 vCPUs (AMD EPYC).", "Together these used 61 vCPU-minutes."]}}